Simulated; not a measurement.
{"formula": "CaZrSi2O7", "space_group": "C2", "property": "Seebeck coefficient against doping and temperature", "of": {"carriers": "holes"}, "method": {"name": "Boltzmann equation at a constant relaxation time, on r²SCAN's bands with spin–orbit coupling", "program": "The DFT code and BoltzTraP2 26.3.1"}, "notes": ["BoltzTraP2 interpolated the bands from 144 k-points that symmetry leaves distinct, and misses further points near the edges by about 1 meV.", "Each mass is that of one parabolic band with as many holes and the same conductivity or Seebeck coefficient.", "The values without an axis are for grains of all orientations side by side. In so low a symmetry the axes are the conductivity's principal ones, which are found anew at each doping and temperature.", "While one sign of carrier conducts, the coefficient depends on how the relaxation time changes with energy, and not on its length. The second set of values has scattering in proportion to the density of states, which in doped crystals missed measurements by more, nearly always falling short, and sometimes had the wrong sign.", "Doping only moves the Fermi level in the static crystal's bands, which is crude at 10²¹ per cm³. Phonon drag and polarons are left out, and whether the crystal can be so doped or so heated isn't calculated.", "The remaining notes are on the crystal's structure and ground state.", "The gap in r²SCAN is typically 20 to 30% too narrow, by our tests."], "caution": "Some of these results are doubtful; see the notes after them.", "structure": {"cell": {"a": 6.855, "b": 8.675, "c": 4.69, "beta": 101.52}, "sites": [["Ca", "2a", 0, 0, 0], ["Zr", "2a", 0, 0.6084, 0], ["Si", "4c", 0.2132, 0.2858, 0.4186], ["O", "2b", 0, 0.2338, 0.5], ["O", "4c", 0.1247, 0.7929, 0.2802], ["O", "4c", 0.1909, 0.4469, 0.2366], ["O", "4c", 0.235, 0.6464, 0.7872]], "relaxed_in": "r²SCAN", "starting_structure": "a measured one from the Crystallography Open Database"}, "values": {"net_doping_per_cm3": [1e+18, 1e+19, 1e+20, 1e+21], "seebeck_coefficient_microvolt_per_K": {"300 K": [711, 513, 318, 142], "600 K": [796, 598, 400, 206], "900 K": [837, 639, 441, 244]}, "seebeck_coefficient_with_scattering_by_density_of_states_microvolt_per_K": {"300 K": [623, 426, 234, 78], "600 K": [732, 533, 336, 148], "900 K": [788, 590, 392, 198]}, "seebeck_coefficient_by_axis_microvolt_per_K": {"best conducting": {"300 K": [705, 507, 314, 147], "600 K": [798, 599, 402, 208], "900 K": [834, 636, 437, 240]}, "second": {"300 K": [739, 541, 343, 149], "600 K": [798, 599, 401, 203], "900 K": [836, 637, 439, 241]}, "third": {"300 K": [697, 499, 302, 120], "600 K": [790, 591, 394, 205], "900 K": [850, 651, 453, 260]}}, "conductivity_over_relaxation_time_1e18_per_ohm_m_s": {"300 K": [0.0073, 0.073, 0.71, 6.2], "600 K": [0.0047, 0.047, 0.46, 4.2], "900 K": [0.0033, 0.033, 0.33, 3.1]}, "conductivity_over_relaxation_time_by_axis_1e18_per_ohm_m_s": {"best conducting": {"300 K": [0.012, 0.12, 1.2, 9.9], "600 K": [0.0077, 0.077, 0.76, 7.0], "900 K": [0.0054, 0.054, 0.53, 5.0]}, "second": {"300 K": [0.0051, 0.051, 0.52, 5.2], "600 K": [0.0037, 0.037, 0.36, 3.4], "900 K": [0.0026, 0.026, 0.26, 2.4]}, "third": {"300 K": [0.0047, 0.047, 0.46, 3.5], "600 K": [0.0027, 0.027, 0.27, 2.3], "900 K": [0.0019, 0.019, 0.19, 1.8]}}, "fermi_level_below_the_valence_band_top_eV": {"300 K": [-0.15, -0.09, -0.02, 0.05], "600 K": [-0.37, -0.25, -0.13, 0.0], "900 K": [-0.61, -0.43, -0.25, -0.06]}, "conductivity_mass_in_electron_masses": {"300 K": [3.9, 3.9, 4.0, 4.5], "600 K": [6.0, 6.0, 6.1, 6.7], "900 K": [8.5, 8.6, 8.6, 9.2]}, "seebeck_mass_in_electron_masses": {"300 K": [5.4, 5.4, 5.5, 5.7], "600 K": [5.2, 5.2, 5.2, 5.1], "900 K": [4.8, 4.8, 4.8, 4.6]}, "highest_power_factor_over_relaxation_time_1e10_W_per_m_K2_s": {"300 K": 13, "600 K": 18, "900 K": 18}, "doping_at_that_power_factor_per_cm3": {"300 K": 8e+20, "600 K": 1e+21, "900 K": 1e+21}, "seebeck_coefficient_at_that_power_factor_microvolt_per_K": {"300 K": 158, "600 K": 206, "900 K": 244}, "gap_of_these_bands_eV": 5.36}, "ground_state": {"method": "r²SCAN", "program": "dft", "energy_above_hull_meV_per_atom": 9, "magnetic_order": "none"}, "notes_on_the_results": {"notes": ["The bands have a gap of 5.36 eV, against a gap of 5.37 eV without spin–orbit coupling.", "Within 0.3 eV of their top, the valence bands have maxima at Γ (one valley), at the zone-boundary point k = (0, 0, 0.5) (one valley, 0.03 eV lower), at a point near k = (0.36, 0.28, −0.52) (4 valleys, 0.20 eV lower), at the zone-boundary point k = (0, 1, 0.5) (one valley, 0.26 eV lower) and further off at other points. Here k is in the reciprocal axes of the conventional cell. Valleys with a barrier of under 15 meV between them count as one.", "The highest power factor is sought among the dopings of 10¹⁷ to 10²¹ per cm³ that give the coefficient the carriers' own sign, and leave the Fermi level within 0.5 eV of the gap. At 600 and 900 K it is still rising at one of those limits."], "on_the_method": {"known_error": "In our only tests with gaps over 1 eV in r²SCAN, on three oxides and TiCoSb, whose gaps reach 2.2 eV, it fell short of all 14 measured coefficients, typically by a third."}}, "run_times": {"this_property": ["r²SCAN+SOC single point with band energies, 2 runs (11 atoms, 75 k-points): 21 s (bands at 89 k-points) and 23 s (bands at 91 k-points) on 16 vCPUs (AMD EPYC).", "BoltzTraP2, band interpolation and Boltzmann transport (11 atoms, 22 bands, 144 irreducible k-points): 9 s on 4 vCPUs (Intel Xeon).", "BoltzTraP2, band interpolation and search for valleys (11 atoms, 22 bands, 144 irreducible k-points): 3 s on 4 vCPUs (Intel Xeon).", "Together these used 13 vCPU-minutes."]}}